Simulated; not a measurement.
{"formula": "SrBi2Ta2O9", "space_group": "Aea2", "property": "large polarons", "method": {"name": "r²SCAN, by Fröhlich's model and Feynman's solution of it, from the band masses, the Born charges and the vibrations at Γ", "program": "dft", "known_error": "In our tests on six simple semiconductors and halides, the electrons' coupling lay within 20% of the value that follows from measurements in five (listed by Devreese, arXiv:cond-mat/0004497) and was half of it in CuCl (whose measured phonon we took from memory), and holes, edges of d or f bands and compounds of Pb, Bi or Po weren't tested."}, "notes": ["Spin–orbit coupling is left out. Where an edge is made of the levels of Bi or Ta, other than s levels, it can change that carrier's mass severalfold, and the other values change with the mass.", "Masses are in electron masses, at the polar phonons' energy from each band edge, and α is the Fröhlich coupling. The model leaves out short-range forces, which can trap a carrier whatever its α.", "Here k is in the reciprocal vectors of the cell that is given."], "caution": "Some of these results are doubtful; see the notes after them.", "values": {"electron_frohlich_coupling": null, "electron_polaron_binding_meV": null, "electron_polaron_mass_m_e": null, "hole_frohlich_coupling": null, "hole_polaron_binding_meV": null, "hole_polaron_mass_m_e": null, "mean_longitudinal_polar_phonon_meV": null}, "structure": {"cell": {"a": 5.554, "b": 25.159, "c": 5.585}, "sites": [["Sr", "4a", 0, 0, 0], ["Bi", "8b", -0.0065, 0.2003, 0.1081], ["Ta", "8b", -0.0004, 0.0833, 0.5016], ["O", "4a", 0, 0, 0.4866], ["O", "8b", -0.0113, 0.158, 0.477], ["O", "8b", 0.2384, 0.076, 0.2304], ["O", "8b", 0.2405, 0.4256, 0.2508], ["O", "8b", 0.2545, 0.2499, 0.8035]], "relaxed_in": "r²SCAN", "starting_structure": "a calculated one from the Open Quantum Materials Database"}, "ground_state": {"method": "r²SCAN", "program": "dft", "energy_above_hull_meV_per_atom": 5, "magnetic_order": "none"}, "notes_on_the_results": {"notes": ["A vibration at Γ is imaginary, at 49i cm⁻¹, so the crystal would distort. That vibration's kinetic energy is 93% O.", "ε∞ is 5.11. What follows is for the undistorted crystal, and leaves out any vibration that stays imaginary with the long wave's own field. By the others, 1/ε∞ − 1/ε₀, as a mean over directions, is 0.178. The longitudinal polar modes that screen most lie between 43 and 97 meV. Of all this, only ε∞ counts as a value.", "Electrons, at Γ: the conductivity mass is 0.55, and α uses ⟨√m⟩² = 0.73. Summed over the polar modes, α is 2.39, and with a mean phonon of 62 meV the length √(ħ/2mω) is 9.2 Å. The polaron is bound by 152 meV, and its mass is 1.2. With the band's anisotropy, the coupling is taken to add to the polaron's mass as α = 3.55 would in a round band. By direction and band, the masses run from about 0.33 to 15 or more, so one mass stands for them only roughly. None of these numbers for the electrons counts as a value, since the crystal would distort.", "Holes, at the zone-boundary point k = (0.5, 0.5, 0.5): the conductivity mass is 2.4, and α uses ⟨√m⟩² = 4.9, over 2 bands. Summed over the polar modes, α is 6.19, and with a mean phonon of 62 meV the length √(ħ/2mω) is 3.5 Å. The polaron is bound by 432 meV, and its mass is 35. With the band's anisotropy, the coupling is taken to add to the polaron's mass as α = 7.00 would in a round band. The bands' mixing, which is left out, would make the polaron heavier. By direction and band, the masses run from about 1.1 to 150 or more, so one mass stands for them only roughly. The polaron's binding and mass are unsure, since so strongly coupled a carrier may well trap itself and hop, which a large polaron's model doesn't describe. None of these numbers for the holes counts as a value, since the crystal would distort, and since in r²SCAN another valley at Γ, or a flat stretch of the band, lies within 0.05 eV of their edge, and the model leaves that out.", "The remaining notes are on the crystal's structure and ground state.", "The crystal lies 5 meV per atom above another structure of this formula, a measured one (COD 1525918) in space group Cmc2_1.", "Without spin–orbit coupling, a wide gap in r²SCAN of an oxide of Bi is typically within about 10% of the measured edge of absorption."]}, "run_times": {"this_property": ["r²SCAN DFPT Γ-point phonons, permittivity and Born charges with their ground state (28 atoms, 48 k-points, further k-points of its own for the field's response): 3.2 min on 16 vCPUs (AMD EPYC).", "r²SCAN single point with band energies, 2 runs (28 atoms, 32 k-points): 29 s (bands at 56 k-points) and 41 s (bands at 105 k-points) on 16 vCPUs (AMD EPYC).", "r²SCAN single point with band energies, 2 runs (28 atoms, 32 k-points, bands at 4 k-points): 32 s each on 4 vCPUs (AMD EPYC).", "Together these used 74 vCPU-minutes."]}}